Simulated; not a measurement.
{"film": "amorphous In–Ga–Zn oxide (In:Ga:Zn = 3:1:1)", "defect": "two H in an oxygen vacancy", "method": "Plane-wave PAW DFT in VASP 6.6.1, with the potentials In_d, Ga_d_GW, Zn, O and H, at 450 eV, in a periodic amorphous cell of about 72 metal atoms, made self-consistent at the one k-point (¼, ¼, ¼). Each run begins with a rough one in PBEsol, which in a charged cell gives a BRMIX warning, as it starts from neutral atoms. Every run is a single point at a structure that r²SCAN relaxed in our DFT code, in a cell that a learned potential had quenched. A defect's structure is a minimum from a search about one site. It needn't be the lowest there, nor its charge the stable one. The cell has one defect for about 100 O, and a uniform background cancels any charge. Its O are matched to the perfect film's by the least movement, which also names any vacant site, and a distance from the defect is from the nearest of that site and its H. r²SCAN and LAK are meta-GGAs, and HSE06 is a screened hybrid. A shift is a core electron's binding energy, as XPS sees it, less its element's mean in the perfect cell. An initial-state shift has no hole, and is that of the depth of r²SCAN's 1s level, for the metals too. A shift with the hole comes from the cost in total energy of taking an electron from one atom's O 1s, In 3d, Ga 2p or Zn 2p shell and out of the cell, while the valence electrons relax, without spin, and the atoms and the other core electrons are held. That cost less the 1s level's depth is set against its mean over eight O, or two atoms of that metal, drawn at random from the perfect cell, and the difference is added to the initial-state shift. A defect's cell is aligned with the perfect one on the levels of the half of the atoms that lie furthest from the defect. The atoms described are any hydroxyl's O, the nearest metal to any H on metal and, where electrons are trapped, the nearby metal or pair of metals whose spheres gain most s electrons in r²SCAN. Beside an H, those must also match the metals that hold the electrons in our DFT code. If that leaves no O or no metal, the most changed one is added, which is that within 4 Å whose 1s level the defect moves most, up or down. In, Ga and Zn count as bonded to O within 2.65, 2.35 and 2.5 Å, and to H within 2.45, 2.2 and 2.25, and H to O within 1.3.", "film's_making": "The film is modelled by 8 cubic, periodic and stoichiometric cells of 168 atoms, with no surface and no hydrogen of their own. A learned potential cooled each from a melt, at 10 K/ps from 1,900 to 700 K, at no pressure. r²SCAN relaxed the cells to zero pressure, though a cube keeps a shear stress of about 1 GPa, and aged them: it put a vacancy (neutral, and +2) or a proton at each O, or a hydride beside each metal atom, relaxed, undid that and relaxed again, and kept any form that was over 0.04 eV lower with no O–O or metal–metal bond. A wider search can still find lower ones. A sputtered or ALD film isn't made so, and its structure may differ.", "known_errors": "An initial-state shift can have the wrong sign beside a defect: in our first 450 or so defects, r²SCAN's hole added 0.4 to 1.0 eV at a hydroxyl, and took 0.3 to 1.0 eV from a metal with trapped electrons, 0.2 ± 0.1 from a hydride's metal and 0.1 ± 0.2 from an O beside a vacancy. Beside a charged defect that was alone, with no free carriers, the shifts would be roughly 0.2 eV higher for each positive charge and lower for each negative one, which can be 100% of them, and that isn't added. The few drawn atoms leave the zero of the shifts with a hole unsure by about 0.04 eV, or 8% of a shift of 0.5 eV. In five defects' cells, a cutoff of 600 eV or four k-points moved r²SCAN's shifts by at most 0.01 eV, or 2% of their mean size. Between gases, such shifts were within about 5% of those of PySCF with all electrons, though each metal had only two or three gases. No larger cell was tried, and no second code has repeated a film.", "lab_check": "Against hydroxyls' measured O 1s shifts in eight crystalline hydroxides and oxyhydroxides, r²SCAN's were 14% (0.16 eV) off on average, mostly too small, which passes our bar of 25%. LAK's and HSE06's were 12% off. In amorphous InGaZnO₄, ZnGa₂O₄ and ZnAl₂O₄, seven separations of O 1s from a metal's line, less the same in that metal's own oxide, were 92% (0.23 eV) off in r²SCAN, which misses that bar, though the sources themselves scatter by 0.1 to 0.3 eV. The shifts of metal–metal bonds in GaSe and InSe had the right sign and were 33% too small, but are too few for a test. No shift at a vacancy or a hydride was checked.", "series": "XPS shifts: pairs of H in oxygen vacancies in amorphous In–Ga–Zn oxide (In:Ga:Zn = 3:1:1)", "cell": {"name": "cell 6, site 84", "atoms_with_no_defect": "In42 Ga14 Zn14 O98", "side_Å": 13.04, "film's_density_g/cm³": 6.27}, "charge": "0", "hydrogen_is": "two H on metals", "metals_about_the_vacant_site_in_the_perfect_film": "In4", "atoms_within_4_Å_of_the_defect_or_described_below,_by_their_numbers_in_this_cell,_xyz_in_Å": "the vacant site: 0.31 -0.09 -0.32; H 167: 0.00 0.00 0.00; H 168: 2.56 -0.69 -0.65; Zn 59: 3.68 -1.92 -1.19; In 16: 2.20 1.00 -1.27; In 36: 0.32 -1.38 1.33; In 22: -1.36 1.20 -0.82; O 115: 0.96 -2.60 -0.51; O 165: 1.64 -0.24 -2.98; In 15: 0.09 -1.79 -2.21; O 156: 4.80 -1.50 0.32; O 84: -0.99 0.02 -2.55; O 105: 2.33 -0.96 1.98; O 97: 0.48 2.23 -1.64; O 134: -1.55 0.20 2.21; O 131: 3.28 1.75 0.31; O 118: 4.47 -0.85 -2.65; In 33: 4.30 0.25 1.45; O 101: -1.56 -2.35 1.31; O 98: -1.21 2.88 0.54; O 136: -3.23 0.25 -0.42; Ga 49: 3.15 -0.87 -3.91; O 152: 3.59 -3.84 -1.28; O 72: 3.75 2.06 -2.23; O 78: 0.78 2.13 2.60; In 24: 3.92 -2.63 1.97; O 86: -1.89 -2.62 -1.72; In 18: -3.24 -0.87 1.48; Ga 55: 1.86 -4.30 -0.42; In 26: -1.38 2.28 2.65; In 29: 0.32 1.21 -3.84; O 76: 0.27 -0.94 3.63; Ga 43: 0.15 3.76 -0.53; Ga 50: 5.01 2.28 -0.84; O 100: 2.65 -4.12 1.35", "about_this_form": ["This form is a minimum in r²SCAN, but not in HSE06. Relaxing it in HSE06 in our DFT code led to another structure, with a move of 0.5 Å. All values here, HSE06's included, are at r²SCAN's structure."], "atoms": [{"line": "O 1s of atom 134", "is": "the most changed O within 4 Å", "neighbours_(and_how_many_O_each_metal_has)": "Ga at 1.97 Å (5 O), In at 2.13 Å (6 O), In at 2.13 Å (6 O), In at 2.60 Å (5 O)", "from_the_defect_Å": 2.71, "in_the_perfect_film": "Ga at 2.03 Å (5 O), In at 2.14 Å (6 O), In at 2.16 Å (6 O), In at 2.26 Å (5 O)", "moved_from_there_Å": 0.04, "initial-state_shift_in_r²SCAN_eV": -0.31, "of_which_the_change_from_the_perfect_film_eV": -0.38, "shift_with_the_hole_eV": {"r²SCAN": -0.41, "LAK": -0.43, "HSE06": -0.42}}, {"line": "In 3d of atom 36", "is": "the nearest metal to an H on metal", "neighbours": "O at 2.11, 2.15, 2.29, 2.34 and 2.60 Å; H at 1.94 Å; nearest metal Ga at 3.38 Å", "from_the_defect_Å": 1.94, "in_the_perfect_film": "O at 2.10, 2.12, 2.14, 2.26 and 2.26 Å; nearest metal Ga at 3.19 Å", "moved_from_there_Å": 0.37, "initial-state_shift_in_r²SCAN_eV": 0.76, "of_which_the_change_from_the_perfect_film_eV": 0.31, "shift_with_the_hole_eV": {"r²SCAN": 0.49, "LAK": 0.53, "HSE06": 0.51}}, {"line": "Zn 2p of atom 59", "is": "the nearest metal to an H on metal", "neighbours": "O at 1.92, 1.93 and 1.98 Å; H at 1.75 Å; nearest metal Ga at 2.96 Å", "from_the_defect_Å": 1.75, "in_the_perfect_film": "O at 1.95, 1.99, 1.99 and 2.00 Å; nearest metal Ga at 2.83 Å", "moved_from_there_Å": 0.34, "initial-state_shift_in_r²SCAN_eV": 0.4, "of_which_the_change_from_the_perfect_film_eV": 0.34, "shift_with_the_hole_eV": {"r²SCAN": 0.09, "LAK": 0.02, "HSE06": 0.05}}], "other_atoms_within_4_Å": {"columns": "the atom (and its neighbours), its distance from the defect in Å, its initial-state shift in r²SCAN, and the change in that from the perfect film, in eV", "rows": ["In 16 (4 O and 1 H, was 5 O) 1.83 0.32 0.00", "In 22 (5 O and 1 H, was 6 O) 1.99 0.35 0.32", "O 115 (In2Ga, was InGaZn) 2.50 -0.01 0.26", "O 165 (In3Ga) 2.54 0.59 -0.04", "In 15 (5 O, was 6 O) 2.56 0.31 0.37", "O 156 (In3Zn) 2.57 -0.23 -0.08", "O 84 (In3Zn) 2.59 0.24 0.32", "O 105 (In4) 2.66 -0.12 -0.01", "O 97 (In3Ga) 2.68 0.66 0.21", "O 131 (In3Ga) 2.72 -0.06 -0.21", "O 118 (Ga2Zn) 2.77 0.16 0.04", "In 33 (6 O) 2.88 -0.41 0.03", "O 101 (In2Ga) 3.11 0.03 0.00", "O 98 (In3Ga) 3.17 0.56 0.01", "O 136 (In4) 3.26 0.38 -0.04", "Ga 49 (4 O) 3.31 -0.01 0.03", "O 152 (InGaZn, was In2GaZn) 3.37 -0.23 -0.07", "O 72 (In2Ga) 3.39 0.15 0.00", "O 78 (In3) 3.45 -0.20 -0.14", "In 24 (6 O) 3.53 -0.23 -0.04", "O 86 (In3Ga) 3.64 0.25 0.00", "In 18 (6 O) 3.67 0.01 -0.13", "Ga 55 (5 O) 3.69 -0.03 -0.13", "In 26 (6 O) 3.76 -0.14 -0.12", "In 29 (6 O) 3.76 0.21 0.16", "O 76 (In3Ga) 3.76 0.19 -0.09", "Ga 43 (4 O) 3.80 0.42 0.06", "Ga 50 (5 O) 3.85 -0.04 -0.07", "O 100 (InGa2) 3.97 -0.04 -0.06"]}, "initial-state_shifts_in_r²SCAN_of_the_cell's_97_O": {"mean_change_from_the_perfect_film_of_the_18_within_4_Å_eV": -0.01, "greatest_eV": {"here": 0.77, "at_the_same_sites_in_the_perfect_film": 0.77}, "number_over_+0.8_eV": {"here": 0, "at_the_same_sites_in_the_perfect_film": 0}}, "mean_seconds_for_one_hole_on_16_vCPUs,_with_the_last_two_starting_from_r²SCAN's_orbitals": {"the start in PBEsol": 226, "r²SCAN": 357, "LAK": 439, "HSE06": 2280}, "run_times": ["r²SCAN ground state, with core levels and field gradients, in VASP, 2 runs (168 to 169 atoms): 667 to 889 s each on 16 vCPUs (Intel Xeon).", "single points with a core hole in r²SCAN, then LAK, then HSE06, in VASP, 3 runs (169 atoms): 2,802 to 3,731 s each on 16 vCPUs (AMD EPYC, Intel Xeon).", "LAK ground state, with core levels and field gradients, in VASP (169 atoms): 702 s on 16 vCPUs (Intel Xeon).", "HSE06 ground state, with core levels and field gradients, in VASP (169 atoms): 2,681 s on 16 vCPUs (AMD EPYC)."]}